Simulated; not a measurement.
{"film": "amorphous In–Ga–Zn oxide (In:Ga:Zn = 2:1:3)", "defect": "none", "method": "Plane-wave PAW DFT in VASP 6.6.1, with the potentials In_d, Ga_d_GW, Zn, O and H, at 450 eV, in a periodic amorphous cell of about 72 metal atoms, made self-consistent at the one k-point (¼, ¼, ¼). Each run begins with a rough one in PBEsol, which in a charged cell gives a BRMIX warning, as it starts from neutral atoms. Every run is a single point at a structure that r²SCAN relaxed in our DFT code, in a cell that a learned potential had quenched. The O K edge is the absorption of X-rays by one O's 1s electron, in the dipole approximation, as the mean of three polarisations. The cell is made self-consistent, without spin, with a whole 1s electron or half of one taken from that O and from the cell, in the meta-GGA r²SCAN or LAK. With that density held, the empty levels are found at four special k-points. A line's energy is its level, plus the cost in total energy of the whole hole in the same functional, plus one constant for each method, which puts crystalline ZnO's highest peak at 537.6 eV, the median of seven published spectra, which span 1.1 eV. Lines are Gaussians, 1 eV wide at half height, and there are no vibrations or excitations of a second electron. Everything is for 528 to 548 eV. The edge is where the cross-section first reaches 0.25 Mb, the mean energy is weighted by it, and a peak is a maximum that stands out by 3% of the highest. An initial-state shift is the depth of r²SCAN's 1s level with no hole, less the mean in the perfect cell. The O were drawn at random. In, Ga and Zn count as bonded to O within 2.65, 2.35 and 2.5 Å, and to H within 2.45, 2.2 and 2.25, and H to O within 1.3.", "film's_making": "The film is modelled by 7 cubic, periodic and stoichiometric cells of 162 atoms, with no surface and no hydrogen of their own. A learned potential cooled each from a melt, at 10 K/ps from 1,900 to 700 K, at no pressure. 3 more of this film's cells were dropped for beginning to crystallise. r²SCAN relaxed the cells to zero pressure, though a cube keeps a shear stress of about 1 GPa, and aged them: it put a vacancy (neutral, and +2) or a proton at each O, or a hydride beside each metal atom, relaxed, undid that and relaxed again, and kept any form that was over 0.04 eV lower with no O–O or metal–metal bond. A wider search can still find lower ones. A sputtered or ALD film isn't made so, and its structure may differ.", "known_errors": "At three sites in r²SCAN with a whole hole, a 3×3×3 mesh in place of the four k-points changed the cross-section by 1% on average, and moved the edge and peaks by at most 0.1 eV, though a faint peak can come or go. No larger cell was tried, and no second code has repeated a spectrum.", "lab_check": "Six measured peaks of crystalline β-Ga₂O₃, In₂O₃ and Mg(OH)₂ were compared with our nearest ones. On the scale that we had fixed beforehand, from the highest peaks of ZnO and MgO, r²SCAN's with a whole hole were 1.0 eV off on average, or 30% of the peaks' spacing, which misses our bar of 15%. That matched different peaks of MgO, so after seeing the spectra we set the scale here on ZnO alone. On it the miss is 0.5 eV (15%) with a whole hole in either functional, which is no fresh test. Half a hole does as well on the oxides, but gives no separate first peak in the hydroxide. The heights weren't checked, and we found no measured spectrum of a film like these or of a defect.", "series": "O K edges: perfect cells of amorphous In–Ga–Zn oxide (In:Ga:Zn = 2:1:3)", "cell": {"name": "cell 4", "atoms": "In24 Ga12 Zn36 O90", "side_Å": 12.63, "film's_density_g/cm³": 6.06}, "atoms": [{"O": "atom 105", "neighbours_(and_how_many_O_each_metal_has)": "Zn at 1.97 Å (4 O), In at 2.14 Å (5 O), Zn at 2.20 Å (4 O), In at 2.29 Å (6 O)", "initial-state_shift_in_r²SCAN_eV": -0.3, "cross-section_in_Mb_at_every_0.5_eV_from_528_eV": {"r²SCAN, whole hole": "0.00 0.00 0.00 0.00 0.03 0.09 0.20 0.36 0.55 0.69 0.74 0.73 0.70 0.73 0.72 0.69 0.73 0.86 0.90 0.83 0.84 0.81 0.69 0.62 0.56 0.49 0.43 0.37 0.35 0.35 0.32 0.30 0.29 0.26 0.24 0.23 0.25 0.30 0.32 0.32 0.31"}, "peaks_in_eV_(and_Mb)": {"r²SCAN, whole hole": "533.1 (0.74), 534.7 (0.74), 536.8 (0.91)", "r²SCAN, half a hole": "533.1 (0.81), 538.0 (1.10)", "LAK, whole hole": "533.0 (0.72), 534.6 (0.71), 536.7 (0.86), 538.2 (0.81)"}, "edge_eV": {"r²SCAN, whole hole": 531.17, "r²SCAN, half a hole": 530.88, "LAK, whole hole": 531.11}, "mean_energy_eV": {"r²SCAN, whole hole": 538.01, "r²SCAN, half a hole": 538.13, "LAK, whole hole": 537.99}}, {"O": "atom 127", "neighbours_(and_how_many_O_each_metal_has)": "Zn at 1.92 Å (4 O), Zn at 2.01 Å (5 O), In at 2.03 Å (6 O), In at 2.54 Å (5 O)", "initial-state_shift_in_r²SCAN_eV": -0.34, "cross-section_in_Mb_at_every_0.5_eV_from_528_eV": {"r²SCAN, whole hole": "0.00 0.00 0.00 0.00 0.01 0.04 0.11 0.25 0.46 0.73 0.91 0.96 0.81 0.60 0.57 0.56 0.56 0.69 0.82 0.82 0.77 0.68 0.60 0.54 0.49 0.47 0.48 0.49 0.48 0.49 0.46 0.42 0.39 0.37 0.37 0.38 0.35 0.32 0.33 0.34 0.36"}, "peaks_in_eV_(and_Mb)": {"r²SCAN, whole hole": "533.4 (0.96), 537.2 (0.83)", "r²SCAN, half a hole": "533.4 (1.09), 537.3 (0.96)", "LAK, whole hole": "533.3 (0.93), 537.1 (0.81), 542.5 (0.48)"}, "edge_eV": {"r²SCAN, whole hole": 531.51, "r²SCAN, half a hole": 531.37, "LAK, whole hole": 531.46}, "mean_energy_eV": {"r²SCAN, whole hole": 538.51, "r²SCAN, half a hole": 538.64, "LAK, whole hole": 538.48}}, {"O": "atom 146", "neighbours_(and_how_many_O_each_metal_has)": "Zn at 1.94 Å (5 O), Zn at 1.94 Å (4 O), In at 2.15 Å (6 O), In at 2.28 Å (5 O)", "initial-state_shift_in_r²SCAN_eV": -0.06, "cross-section_in_Mb_at_every_0.5_eV_from_528_eV": {"r²SCAN, whole hole": "0.00 0.00 0.00 0.00 0.00 0.01 0.05 0.13 0.30 0.54 0.75 0.78 0.76 0.74 0.75 0.80 0.79 0.83 0.91 0.93 0.86 0.68 0.60 0.59 0.55 0.55 0.54 0.51 0.50 0.48 0.48 0.46 0.42 0.36 0.33 0.30 0.27 0.26 0.28 0.31 0.33"}, "peaks_in_eV_(and_Mb)": {"r²SCAN, whole hole": "533.3 (0.79), 537.4 (0.93)", "r²SCAN, half a hole": "533.1 (0.74), 537.4 (1.15)", "LAK, whole hole": "533.3 (0.76), 537.4 (0.87)"}, "edge_eV": {"r²SCAN, whole hole": 531.87, "r²SCAN, half a hole": 531.67, "LAK, whole hole": 531.82}, "mean_energy_eV": {"r²SCAN, whole hole": 538.57, "r²SCAN, half a hole": 538.82, "LAK, whole hole": 538.52}}, {"O": "atom 94", "neighbours_(and_how_many_O_each_metal_has)": "Ga at 1.90 Å (4 O), Zn at 2.00 Å (4 O), Zn at 2.08 Å (4 O), In at 2.45 Å (6 O), Zn at 2.50 Å (5 O)", "initial-state_shift_in_r²SCAN_eV": 0.41, "cross-section_in_Mb_at_every_0.5_eV_from_528_eV": {"r²SCAN, whole hole": "0.00 0.00 0.00 0.00 0.00 0.00 0.02 0.06 0.13 0.29 0.53 0.77 1.04 1.36 1.41 1.21 0.92 0.80 0.89 0.89 0.79 0.70 0.59 0.51 0.48 0.45 0.40 0.36 0.34 0.32 0.29 0.27 0.27 0.26 0.25 0.26 0.28 0.30 0.32 0.34 0.34"}, "peaks_in_eV_(and_Mb)": {"r²SCAN, whole hole": "534.8 (1.43), 537.2 (0.91)", "r²SCAN, half a hole": "535.0 (1.53), 537.5 (1.16)", "LAK, whole hole": "534.7 (1.41), 537.2 (0.87)"}, "edge_eV": {"r²SCAN, whole hole": 532.4, "r²SCAN, half a hole": 532.29, "LAK, whole hole": 532.37}, "mean_energy_eV": {"r²SCAN, whole hole": 538.11, "r²SCAN, half a hole": 538.42, "LAK, whole hole": 538.08}}, {"O": "atom 78", "neighbours_(and_how_many_O_each_metal_has)": "In at 2.03 Å (6 O), In at 2.08 Å (5 O), In at 2.08 Å (6 O)", "initial-state_shift_in_r²SCAN_eV": -0.52, "cross-section_in_Mb_at_every_0.5_eV_from_528_eV": {"r²SCAN, whole hole": "0.00 0.00 0.00 0.00 0.01 0.03 0.10 0.23 0.47 0.83 1.06 1.00 0.73 0.54 0.48 0.47 0.47 0.51 0.56 0.57 0.59 0.70 0.79 0.78 0.75 0.78 0.77 0.65 0.47 0.37 0.34 0.34 0.32 0.30 0.27 0.28 0.29 0.29 0.31 0.33 0.35"}, "peaks_in_eV_(and_Mb)": {"r²SCAN, whole hole": "533.1 (1.08), 539.1 (0.79)", "r²SCAN, half a hole": "533.2 (1.16), 540.6 (1.05)", "LAK, whole hole": "533.1 (1.05), 539.1 (0.77)"}, "edge_eV": {"r²SCAN, whole hole": 531.56, "r²SCAN, half a hole": 531.42, "LAK, whole hole": 531.53}, "mean_energy_eV": {"r²SCAN, whole hole": 538.45, "r²SCAN, half a hole": 538.6, "LAK, whole hole": 538.44}}, {"O": "atom 119", "neighbours_(and_how_many_O_each_metal_has)": "Ga at 1.82 Å (4 O), Zn at 1.97 Å (4 O), In at 2.19 Å (5 O)", "initial-state_shift_in_r²SCAN_eV": -0.08, "cross-section_in_Mb_at_every_0.5_eV_from_528_eV": {"r²SCAN, whole hole": "0.00 0.00 0.00 0.00 0.00 0.02 0.08 0.19 0.43 0.79 0.93 0.88 0.83 0.77 0.76 0.70 0.59 0.59 0.68 0.70 0.68 0.67 0.67 0.66 0.63 0.55 0.50 0.44 0.38 0.36 0.35 0.36 0.38 0.36 0.34 0.35 0.37 0.37 0.34 0.32 0.35"}, "peaks_in_eV_(and_Mb)": {"r²SCAN, whole hole": "532.9 (0.93), 537.3 (0.70), 544.0 (0.38), 546.2 (0.38)", "r²SCAN, half a hole": "533.5 (0.92), 534.9 (0.90), 537.5 (0.85), 539.4 (0.82)", "LAK, whole hole": "532.8 (0.90), 537.2 (0.70), 544.0 (0.37), 546.1 (0.37)"}, "edge_eV": {"r²SCAN, whole hole": 531.66, "r²SCAN, half a hole": 531.57, "LAK, whole hole": 531.57}, "mean_energy_eV": {"r²SCAN, whole hole": 538.42, "r²SCAN, half a hole": 538.62, "LAK, whole hole": 538.39}}, {"O": "atom 100", "neighbours_(and_how_many_O_each_metal_has)": "Zn at 1.95 Å (4 O), Zn at 1.98 Å (4 O), Zn at 1.98 Å (4 O), Zn at 2.04 Å (4 O)", "initial-state_shift_in_r²SCAN_eV": 0.06, "cross-section_in_Mb_at_every_0.5_eV_from_528_eV": {"r²SCAN, whole hole": "0.00 0.00 0.00 0.00 0.00 0.01 0.03 0.11 0.27 0.46 0.62 0.74 0.74 0.68 0.71 0.80 0.91 0.99 1.05 1.14 1.03 0.86 0.85 0.75 0.57 0.43 0.36 0.32 0.29 0.31 0.35 0.39 0.41 0.37 0.34 0.33 0.34 0.36 0.36 0.36 0.35"}, "peaks_in_eV_(and_Mb)": {"r²SCAN, whole hole": "533.7 (0.76), 537.5 (1.14), 543.9 (0.41)", "r²SCAN, half a hole": "533.6 (0.68), 537.5 (1.26), 543.5 (0.48)", "LAK, whole hole": "537.5 (1.09), 543.9 (0.40)"}, "edge_eV": {"r²SCAN, whole hole": 531.95, "r²SCAN, half a hole": 531.73, "LAK, whole hole": 531.83}, "mean_energy_eV": {"r²SCAN, whole hole": 538.6, "r²SCAN, half a hole": 538.9, "LAK, whole hole": 538.55}}, {"O": "atom 87", "neighbours_(and_how_many_O_each_metal_has)": "In at 2.14 Å (5 O), In at 2.24 Å (6 O), In at 2.26 Å (5 O), In at 2.30 Å (6 O)", "initial-state_shift_in_r²SCAN_eV": 0.15, "cross-section_in_Mb_at_every_0.5_eV_from_528_eV": {"r²SCAN, whole hole": "0.00 0.00 0.00 0.00 0.00 0.02 0.09 0.28 0.65 1.13 1.36 1.10 0.68 0.51 0.48 0.53 0.59 0.59 0.65 0.73 0.72 0.66 0.59 0.48 0.44 0.44 0.42 0.40 0.38 0.36 0.35 0.35 0.33 0.31 0.31 0.33 0.37 0.42 0.42 0.38 0.38"}, "peaks_in_eV_(and_Mb)": {"r²SCAN, whole hole": "533.0 (1.36), 537.7 (0.73), 546.8 (0.43)", "r²SCAN, half a hole": "533.0 (1.41), 537.7 (0.89), 546.4 (0.46)", "LAK, whole hole": "532.9 (1.33), 537.7 (0.71), 546.8 (0.43)"}, "edge_eV": {"r²SCAN, whole hole": 531.44, "r²SCAN, half a hole": 531.24, "LAK, whole hole": 531.42}, "mean_energy_eV": {"r²SCAN, whole hole": 538.16, "r²SCAN, half a hole": 538.14, "LAK, whole hole": 538.16}}], "mean_spectrum_of_those_atoms": {"cross-section_in_Mb_at_every_0.5_eV_from_528_eV": {"r²SCAN, whole hole": "0.00 0.00 0.00 0.00 0.01 0.03 0.09 0.20 0.41 0.68 0.86 0.87 0.79 0.74 0.74 0.72 0.69 0.73 0.81 0.83 0.78 0.72 0.67 0.62 0.56 0.52 0.49 0.44 0.40 0.38 0.37 0.36 0.35 0.32 0.31 0.31 0.31 0.33 0.33 0.34 0.35", "r²SCAN, half a hole": "0.00 0.00 0.00 0.01 0.03 0.07 0.14 0.26 0.44 0.67 0.86 0.88 0.79 0.78 0.81 0.78 0.78 0.86 0.94 0.98 0.96 0.91 0.85 0.79 0.73 0.69 0.63 0.56 0.51 0.48 0.46 0.45 0.41 0.38 0.37 0.36 0.37 0.37 0.38 0.38 0.39", "LAK, whole hole": "0.00 0.00 0.00 0.00 0.01 0.03 0.10 0.22 0.43 0.69 0.85 0.84 0.76 0.72 0.72 0.70 0.68 0.72 0.77 0.79 0.75 0.69 0.65 0.59 0.53 0.49 0.47 0.43 0.39 0.38 0.36 0.35 0.34 0.32 0.30 0.30 0.31 0.32 0.33 0.33 0.34"}, "peaks_in_eV_(and_Mb)": {"r²SCAN, whole hole": "533.2 (0.89), 537.4 (0.83)", "r²SCAN, half a hole": "533.3 (0.89), 535.0 (0.81), 537.5 (0.98)", "LAK, whole hole": "533.2 (0.86), 537.3 (0.79)"}, "edge_eV": {"r²SCAN, whole hole": 531.64, "r²SCAN, half a hole": 531.47, "LAK, whole hole": 531.59}, "mean_energy_eV": {"r²SCAN, whole hole": 538.35, "r²SCAN, half a hole": 538.54, "LAK, whole hole": 538.33}}, "run_times": ["r²SCAN ground state, with core levels and field gradients, in VASP (162 atoms): 672 s on 16 vCPUs (Intel Xeon).", "r²SCAN single point with a core hole, and its absorption at that density, in VASP, 8 runs (162 atoms): 1,219 to 3,557 s each on 16 vCPUs (AMD EPYC, Intel Xeon).", "r²SCAN single point with half a core hole, and its absorption at that density, in VASP, 8 runs (162 atoms): 1,293 to 2,659 s each on 16 vCPUs (AMD EPYC, Intel Xeon).", "LAK single point with a core hole, and its absorption at that density, in VASP, 8 runs (162 atoms): 1,322 to 2,761 s each on 16 vCPUs (AMD EPYC, Intel Xeon).", "LAK ground state, with core levels and field gradients, in VASP (162 atoms): 457 s on 16 vCPUs (AMD EPYC)."]}